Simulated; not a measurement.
{"formula": "Ba2LaGaS5", "space_group": "P-1", "property": "electric field gradients and quadrupole couplings", "method": {"name": "r²SCAN+rVV10", "program": "dft", "known_error": "In our tests on 74 crystals, 83 quadrupole couplings of various elements lay typically 10% from the measured ones, and within 25% four times in five, though small ones can be far off."}, "notes": ["The gradients are for atoms at rest. Vzz is the tensor's principal value of largest size. A coupling is the size of eQVzz/h, for the isotope's tabulated quadrupole moment Q (Stone, IAEA, INDC(NDS)-0833, 2021). A site's number counts its element's sites in the structure's order.", "The remaining notes are on the crystal's structure and ground state.", "The gap in r²SCAN+rVV10 is typically 20 to 30% too narrow, by our tests."], "caution": "Some of these results are doubtful; see the notes after them.", "structure": {"cell": {"a": 7.063, "b": 8.651, "c": 9.284, "alpha": 104.33, "beta": 102.83, "gamma": 108.19}, "sites": [["Ba", "2i", 0.1314, 0.4761, 0.2994], ["Ba", "2i", 0.1744, 0.9946, 0.3028], ["La", "2i", 0.4925, 0.2317, 0.9945], ["Ga", "2i", 0.3006, 0.3681, 0.6823], ["S", "2i", -0.0093, 0.2366, 0.4912], ["S", "2i", 0.1952, 0.9045, 0.9482], ["S", "2i", 0.2, 0.4014, 0.9094], ["S", "2i", 0.4788, 0.6383, 0.6822], ["S", "2i", 0.4893, 0.1959, 0.6761]], "relaxed_in": "r²SCAN+rVV10", "starting_structure": "a guess, made by putting other elements into another crystal's structure, and relaxing or resizing it with learned potentials"}, "values": {"sites": {"Ba1": {"Vzz_1e21_V_per_m2": -5.56, "asymmetry": 0.57, "isotope": "137Ba", "quadrupole_coupling_size_MHz": 31.7, "highest_NQR_line_MHz": 16.7}, "Ba2": {"Vzz_1e21_V_per_m2": -8.2, "asymmetry": 0.61, "isotope": "137Ba", "quadrupole_coupling_size_MHz": 46.8, "highest_NQR_line_MHz": 24.8}, "La": {"Vzz_1e21_V_per_m2": 4.7, "asymmetry": 0.57, "isotope": "139La", "quadrupole_coupling_size_MHz": 23.4, "highest_NQR_line_MHz": 4.85}, "Ga": {"Vzz_1e21_V_per_m2": -4.23, "asymmetry": 0.88, "Vzz_axis": "towards a neighbouring S", "isotope": "69Ga", "quadrupole_coupling_size_MHz": 17.5, "highest_NQR_line_MHz": 9.82}, "S1": {"Vzz_1e21_V_per_m2": 9.54, "asymmetry": 0.08, "isotope": "33S", "quadrupole_coupling_size_MHz": 16.0, "highest_NQR_line_MHz": 8.01}, "S2": {"Vzz_1e21_V_per_m2": 1.5, "asymmetry": 0.69, "isotope": "33S", "quadrupole_coupling_size_MHz": 2.52, "highest_NQR_line_MHz": 1.36}, "S3": {"Vzz_1e21_V_per_m2": 7.88, "asymmetry": 0.21, "isotope": "33S", "quadrupole_coupling_size_MHz": 13.2, "highest_NQR_line_MHz": 6.66}, "S4": {"Vzz_1e21_V_per_m2": 9.43, "asymmetry": 0.19, "isotope": "33S", "quadrupole_coupling_size_MHz": 15.8, "highest_NQR_line_MHz": 7.96}, "S5": {"Vzz_1e21_V_per_m2": 9.75, "asymmetry": 0.1, "isotope": "33S", "quadrupole_coupling_size_MHz": 16.4, "highest_NQR_line_MHz": 8.19}}}, "ground_state": {"method": "r²SCAN+rVV10", "program": "dft", "energy_above_hull_meV_per_atom": 12, "magnetic_order": "none"}, "notes_on_the_results": {"notes": ["By Löwdin's projections, Ga's p orbital along the axis of Vzz holds 0.62 electrons, and the two across it 0.59 each on average. These counts move charge from anions to cations, so they compare only between sites with like neighbours, and to about 0.03 electron. In our tests an imbalance of under 0.2 electron followed the gradient poorly.", "Where the asymmetry is near 1, Vzz's sign and axis say little.", "The remaining notes are on the crystal's structure and ground state.", "The crystal lies 12 meV per atom above another structure of this formula, one from our own calculations in space group Ima2."]}, "run_times": {"this_property": ["r²SCAN+rVV10 single point with electric field gradients (18 atoms, 80 k-points): 17 s on 16 vCPUs (AMD EPYC).", "r²SCAN+rVV10 single point (18 atoms, 80 k-points): 24 s on 16 vCPUs (AMD EPYC).", "Together these used 11 vCPU-minutes."]}}